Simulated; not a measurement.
{"material": "monolayer h-BN on W(111)", "family": "monolayer boron nitride on conductors", "design": {"channel": "h-BN", "contact": "W", "face": "(111)"}, "system": "monolayer h-BN on W(111)", "channel": "h-BN", "contact": "W", "contact_structure": "bcc", "contact_face": "(111)", "method": "One unstrained sheet on a slab of the contact, relaxed in r²SCAN+rVV10 by our DFT code, with 0.1 eV of Gaussian smearing, from a structure that the learned potential PET-MAD had chosen and relaxed. The free sheet's HSE06 band edges, with spin–orbit shifts from r²SCAN in VASP, are placed by the electrostatic potential at the sheet's innermost atoms. The values are the cells' weighted mean.", "check_against_measurements": {"summary": "Against published spectra on nine clean conductors (graphite, and faces of Cu, Ni, Pt, Ir, Rh and Ru, such as those of Fernandez et al.), the hole barriers were all too low, by 0.49 eV on average. The change from one contact to another was 0.40 eV off (root mean square), against 0.93 for predicting no change, or 0.39 against 0.52 without Ni. Rh counts at the upper of its two bands, and Ru at an upper band that was read by eye from a figure of Brugger et al. (2008). With the value that they state, the change is 1.14 eV off, against 1.44. A tenth measured contact gave no result. The other properties, the metallic compounds and the layered conductors but graphite weren't compared. These figures are from single relaxations, with no second start close to the contact.", "properties": {"hole barrier": {"bar": "missed, with an error in a change of 1.14 eV if Ru counts at its source's own value, against a bar of 0.40 and 1.44 for predicting no change, though the least resolved change rests on the 0.40 eV that its upper band gives", "least_change_taken_as_resolved": "0.4 eV"}}}, "known_limit": "A grown sheet's large moiré, with its tightly and loosely bound regions, isn't represented. Free h-BN's calculated conduction edge lies at Γ and near the vacuum level, so it is probably a diffuse state outside the sheet, which a contact would move. It was shifted rigidly all the same. The barrier to the sheet's own band at K is about 0.5 eV higher.", "limits": "This is an ideal, clean and static contact to an undoped sheet, unlike a metal that is evaporated straight onto one. The free sheet's edges are moved rigidly, which leaves out the contact's screening of the gap and the mixing of their states. Barriers read from transistors can be far lower. Only pure Fe, Co and Ni have spin, and no charge density wave is looked for, though a contact's free top layer can relax into one. The sheet can shift one thin slab's work function by up to about 0.3 eV.", "definitions": "The electron barrier is the sheet's conduction edge less the Fermi level, and the hole barrier the Fermi level less its valence edge. The spacing is between the two facing planes of atoms. The work of separation parts the two without letting either relax.", "free_sheet": {"structure": "honeycomb", "lattice_A": [2.499, 2.499], "ionisation_energy_eV": 6.576, "electron_affinity_eV": 0.955}, "values": {"electron_barrier_eV": 2.083, "hole_barrier_eV": 3.538, "work_function_of_slab_underside_eV": 4.308, "vacuum_level_change_on_adding_sheet_eV": -1.086, "rigid_work_of_separation_J_per_m2": 0.453, "spacing_between_outer_planes_A": 3.086}, "cells": [{"contact_thickness": "9 planes", "contact_strains": [0.0079, 0.0079], "area_A2": 70.33, "weight": 0.5, "values": {"electron_barrier_eV": 2.091, "hole_barrier_eV": 3.53, "work_function_of_slab_underside_eV": 4.333, "vacuum_level_change_on_adding_sheet_eV": -1.099, "rigid_work_of_separation_J_per_m2": 0.458, "spacing_between_outer_planes_A": 3.081}, "largest_force_eV_per_A": 0.012, "structure_from_learned_potential": {"cell_A": [[-2.499, 8.658, 0.0], [-6.249, -6.494, 0.0], [0.0, 0.0, 23.485]], "symbols": ["B", "N", "B", "N", "B", "N", "B", "N", "B", "N", "B", "N", "B", "N", "B", "N", "B", "N", "B", "N", "B", "N", "B", "N", "B", "N", "W", "W", "W", "W", "W", "W", "W", "W", "W", "W", "W", "W", "W", "W", "W", "W", "W", "W", "W", "W", "W", "W", "W", "W", "W", "W", "W", "W", "W", "W", "W", "W", "W", "W", "W", "W"], "positions_A": [[-8.765, -1.442, 16.416], [-8.763, -0.002, 16.389], [-9.983, 0.712, 16.14], [-9.981, 2.171, 16.102], [-11.245, 2.905, 16.141], [-11.238, 4.318, 16.394], [-7.502, 0.705, 16.288], [-7.505, 2.165, 16.116], [-8.742, 2.913, 16.255], [-8.739, 4.335, 16.474], [-9.99, 5.038, 16.416], [-9.998, 6.495, 16.331], [-6.248, 2.887, 16.05], [-6.245, 4.336, 16.12], [-7.512, 5.063, 16.284], [-7.492, 6.509, 16.384], [-8.739, 7.23, 16.412], [-8.756, 8.664, 16.48], [-3.733, 2.893, 16.297], [-3.75, 4.32, 16.485], [-4.979, 5.032, 16.259], [-5.002, 6.477, 16.098], [-6.265, 7.209, 16.135], [-6.261, 8.67, 16.096], [-7.524, 9.372, 16.256], [-7.492, 10.817, 16.117], [-1.251, 4.329, 13.831], [-4.38, 1.081, 13.885], [0.002, 0.001, 13.886], [-3.124, -3.253, 13.886], [-6.86, 0.349, 13.068], [-3.747, 3.625, 13.068], [-5.64, -3.975, 13.067], [-2.5, -0.722, 13.033], [-6.249, 2.886, 12.285], [-3.124, 6.133, 12.285], [-4.999, -1.443, 12.285], [-1.875, 1.804, 12.285], [-3.124, -3.247, 11.307], [0.0, 0.0, 11.307], [-4.374, 1.082, 11.307], [-1.25, 4.329, 11.307], [-2.499, -0.722, 10.407], [-5.624, -3.968, 10.407], [-3.749, 3.608, 10.407], [-6.873, 0.361, 10.407], [-1.875, 1.804, 9.482], [-4.999, -1.443, 9.482], [-3.124, 6.133, 9.482], [-6.249, 2.886, 9.482], [-1.25, 4.329, 8.521], [-4.374, 1.082, 8.521], [0.0, 0.0, 8.521], [-3.124, -3.247, 8.521], [-6.873, 0.361, 7.728], [-3.749, 3.608, 7.728], [-5.624, -3.968, 7.728], [-2.499, -0.722, 7.728], [-6.249, 2.886, 7.0], [-3.124, 6.133, 7.0], [-4.999, -1.443, 7.0], [-1.875, 1.804, 7.0]]}, "structure_after_dft": {"cell_A": [[-2.499, 8.658, 0.0], [-6.249, -6.494, 0.0], [0.0, 0.0, 23.485]], "symbols": ["B", "N", "B", "N", "B", "N", "B", "N", "B", "N", "B", "N", "B", "N", "B", "N", "B", "N", "B", "N", "B", "N", "B", "N", "B", "N", "W", "W", "W", "W", "W", "W", "W", "W", "W", "W", "W", "W", "W", "W", "W", "W", "W", "W", "W", "W", "W", "W", "W", "W", "W", "W", "W", "W", "W", "W", "W", "W", "W", "W", "W", "W"], "positions_A": [[-8.764, -1.444, 16.564], [-8.756, -0.006, 16.632], [-10.004, 0.713, 16.617], [-10.002, 2.159, 16.626], [-11.253, 2.882, 16.617], [-11.253, 4.323, 16.632], [-7.506, 0.712, 16.614], [-7.506, 2.16, 16.603], [-8.755, 2.886, 16.64], [-8.756, 4.327, 16.67], [-10.004, 5.035, 16.564], [-10.005, 6.488, 16.42], [-6.256, 2.88, 16.585], [-6.254, 4.324, 16.604], [-7.508, 5.047, 16.614], [-7.505, 6.489, 16.633], [-8.747, 7.215, 16.565], [-8.758, 8.65, 16.672], [-3.753, 2.882, 16.612], [-3.752, 4.323, 16.67], [-5.001, 5.042, 16.639], [-5.007, 6.486, 16.624], [-6.258, 7.21, 16.617], [-6.257, 8.655, 16.626], [-7.511, 9.371, 16.64], [-7.505, 10.816, 16.603], [-1.25, 4.329, 13.545], [-4.372, 1.086, 13.526], [0.003, -0.003, 13.525], [-3.129, -3.247, 13.525], [-6.873, 0.356, 12.832], [-3.745, 3.61, 12.832], [-5.628, -3.966, 12.832], [-2.499, -0.721, 12.821], [-6.249, 2.886, 12.129], [-3.124, 6.133, 12.129], [-4.999, -1.443, 12.129], [-1.875, 1.804, 12.129], [-3.124, -3.247, 11.053], [0.0, 0.0, 11.053], [-4.374, 1.082, 11.053], [-1.25, 4.329, 11.053], [-2.499, -0.722, 10.181], [-5.624, -3.968, 10.181], [-3.749, 3.608, 10.181], [-6.873, 0.361, 10.181], [-1.875, 1.804, 9.301], [-4.999, -1.443, 9.301], [-3.124, 6.133, 9.301], [-6.249, 2.886, 9.301], [-1.25, 4.329, 8.233], [-4.374, 1.082, 8.233], [0.0, 0.0, 8.233], [-3.124, -3.247, 8.233], [-6.873, 0.361, 7.529], [-3.749, 3.608, 7.529], [-5.624, -3.968, 7.529], [-2.499, -0.722, 7.529], [-6.249, 2.886, 6.833], [-3.124, 6.133, 6.833], [-4.999, -1.443, 6.833], [-1.875, 1.804, 6.833]]}}, {"contact_thickness": "10 planes", "contact_strains": [0.0079, 0.0079], "area_A2": 70.33, "weight": 0.5, "values": {"electron_barrier_eV": 2.076, "hole_barrier_eV": 3.545, "work_function_of_slab_underside_eV": 4.283, "vacuum_level_change_on_adding_sheet_eV": -1.072, "rigid_work_of_separation_J_per_m2": 0.449, "spacing_between_outer_planes_A": 3.091}, "largest_force_eV_per_A": 0.021, "structure_from_learned_potential": {"cell_A": [[-2.499, 8.658, 0.0], [-6.249, -6.494, 0.0], [0.0, 0.0, 24.371]], "symbols": ["B", "N", "B", "N", "B", "N", "B", "N", "B", "N", "B", "N", "B", "N", "B", "N", "B", "N", "B", "N", "B", "N", "B", "N", "B", "N", "W", "W", "W", "W", "W", "W", "W", "W", "W", "W", "W", "W", "W", "W", "W", "W", "W", "W", "W", "W", "W", "W", "W", "W", "W", "W", "W", "W", "W", "W", "W", "W", "W", "W", "W", "W", "W", "W", "W", "W"], "positions_A": [[-11.263, -3.613, 17.029], [-11.259, -2.152, 16.99], [-12.521, -1.45, 17.148], [-12.491, -0.005, 17.009], [-13.745, 0.723, 16.946], [-13.742, 2.172, 17.015], [-9.995, -1.424, 17.028], [-9.987, -0.01, 17.279], [-11.231, 0.728, 17.184], [-11.247, 2.156, 17.372], [-12.477, 2.869, 17.151], [-12.5, 4.314, 16.991], [-8.74, 0.71, 17.308], [-8.748, 2.167, 17.236], [-10.013, 2.888, 17.31], [-10.012, 4.329, 17.282], [-11.233, 5.042, 17.031], [-11.23, 6.501, 16.991], [-6.26, 0.733, 17.179], [-6.242, 2.18, 17.278], [-7.49, 2.901, 17.308], [-7.506, 4.336, 17.369], [-8.751, 5.036, 17.182], [-8.754, 6.495, 17.014], [-9.991, 7.242, 17.147], [-9.988, 8.664, 17.363], [-1.247, 4.326, 14.768], [-4.376, 1.078, 14.768], [-0.0, -0.001, 14.712], [-3.128, -3.247, 14.768], [-6.888, 0.354, 13.956], [-3.75, 3.608, 13.922], [-5.611, -3.979, 13.956], [-2.498, -0.705, 13.956], [-6.249, 2.886, 13.174], [-3.124, 6.133, 13.174], [-4.999, -1.443, 13.174], [-1.875, 1.804, 13.174], [-3.124, -3.247, 12.214], [0.0, 0.0, 12.214], [-4.374, 1.082, 12.214], [-1.25, 4.329, 12.214], [-2.499, -0.722, 11.298], [-5.624, -3.968, 11.298], [-3.749, 3.608, 11.298], [-6.873, 0.361, 11.298], [-1.875, 1.804, 10.384], [-4.999, -1.443, 10.384], [-3.124, 6.133, 10.384], [-6.249, 2.886, 10.384], [-1.25, 4.329, 9.475], [-4.374, 1.082, 9.475], [0.0, 0.0, 9.475], [-3.124, -3.247, 9.475], [-6.873, 0.361, 8.485], [-3.749, 3.608, 8.485], [-5.624, -3.968, 8.485], [-2.499, -0.722, 8.485], [-6.249, 2.886, 7.714], [-3.124, 6.133, 7.714], [-4.999, -1.443, 7.714], [-1.875, 1.804, 7.714], [-3.124, -3.247, 7.0], [-6.249, -6.494, 7.0], [-4.374, 1.082, 7.0], [-7.498, -2.165, 7.0]]}, "structure_after_dft": {"cell_A": [[-2.499, 8.658, 0.0], [-6.249, -6.494, 0.0], [0.0, 0.0, 24.371]], "symbols": ["B", "N", "B", "N", "B", "N", "B", "N", "B", "N", "B", "N", "B", "N", "B", "N", "B", "N", "B", "N", "B", "N", "B", "N", "B", "N", "W", "W", "W", "W", "W", "W", "W", "W", "W", "W", "W", "W", "W", "W", "W", "W", "W", "W", "W", "W", "W", "W", "W", "W", "W", "W", "W", "W", "W", "W", "W", "W", "W", "W", "W", "W", "W", "W", "W", "W"], "positions_A": [[-11.256, -3.616, 17.531], [-11.254, -2.171, 17.538], [-12.508, -1.454, 17.554], [-12.502, -0.009, 17.528], [-13.752, 0.713, 17.514], [-13.752, 2.156, 17.53], [-10.001, -1.45, 17.531], [-10.002, -0.009, 17.552], [-11.25, 0.714, 17.538], [-11.25, 2.155, 17.585], [-12.498, 2.874, 17.554], [-12.504, 4.318, 17.536], [-8.753, 0.704, 17.489], [-8.753, 2.156, 17.361], [-10.011, 2.882, 17.489], [-10.004, 4.32, 17.551], [-11.252, 5.039, 17.53], [-11.251, 6.485, 17.538], [-6.256, 0.715, 17.538], [-6.254, 2.157, 17.552], [-7.496, 2.882, 17.49], [-7.506, 4.318, 17.585], [-8.754, 5.039, 17.537], [-8.754, 6.486, 17.528], [-10.002, 7.212, 17.554], [-10.004, 8.652, 17.585], [-1.244, 4.329, 14.436], [-4.377, 1.078, 14.436], [0.0, 0.0, 14.453], [-3.127, -3.242, 14.435], [-6.878, 0.362, 13.724], [-3.749, 3.608, 13.714], [-5.623, -3.973, 13.724], [-2.496, -0.718, 13.724], [-6.249, 2.886, 13.036], [-3.124, 6.133, 13.036], [-4.999, -1.443, 13.036], [-1.875, 1.804, 13.036], [-3.124, -3.247, 11.962], [0.0, 0.0, 11.962], [-4.374, 1.082, 11.962], [-1.25, 4.329, 11.962], [-2.499, -0.722, 11.111], [-5.624, -3.968, 11.111], [-3.749, 3.608, 11.111], [-6.873, 0.361, 11.111], [-1.875, 1.804, 10.127], [-4.999, -1.443, 10.127], [-3.124, 6.133, 10.127], [-6.249, 2.886, 10.127], [-1.25, 4.329, 9.272], [-4.374, 1.082, 9.272], [0.0, 0.0, 9.272], [-3.124, -3.247, 9.272], [-6.873, 0.361, 8.194], [-3.749, 3.608, 8.194], [-5.624, -3.968, 8.194], [-2.499, -0.722, 8.194], [-6.249, 2.886, 7.515], [-3.124, 6.133, 7.515], [-4.999, -1.443, 7.515], [-1.875, 1.804, 7.515], [-3.124, -3.247, 6.8], [-6.249, -6.494, 6.8], [-4.374, 1.082, 6.8], [-7.498, -2.165, 6.8]]}}], "notes_on_the_results": {"notes": ["in the first cell, a second start, pressed to 2.2 Å from the contact, found no lower minimum close to it", "in the second cell, a second start, pressed to 2.2 Å from the contact, found no lower minimum close to it"]}, "run_times": ["starting structure from the learned potential PET-MAD, 2 runs (62 to 66 atoms): 53 to 77 s each on 16 vCPUs (AMD EPYC).", "r²SCAN+rVV10 relaxation in our DFT code, 4 runs (62 to 66 atoms): 684 to 1,611 s each on 16 vCPUs (AMD EPYC, Intel Xeon).", "r²SCAN+rVV10 single point in our DFT code, 2 runs (62 to 66 atoms): 94 to 101 s each on 16 vCPUs (AMD EPYC).", "r²SCAN+rVV10 single points on the whole and its two parts in our DFT code, 2 runs (62 to 66 atoms): 98 to 198 s each on 16 vCPUs (AMD EPYC, Intel Xeon)."]}